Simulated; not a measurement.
{"material": "amorphous SiO₂/largely crystalline HfO₂ with an oxide layer of Al, at 10.9×10¹⁴ cations/cm²", "family": "thinner and thicker dipole layers between amorphous silica and largely crystalline hafnia", "design": {"dopant": "Al", "codopant": null, "share": 50, "cations": 12}, "added_cations_1e14_per_cm2": {"Al": 10.88}, "method": "Learned potentials made this structure. NEP89 quenched the two films, and PET-MAD relaxed them, and then, with every mass set to 25 u, melted the middle of the stack at 5000 K, held it at 3200 K for 4.5 ps, cooled it to 1400 K in 9 ps and then to 100 K, and relaxed it. r²SCAN at 500 eV (PAW, Γ point, dipole correction) then relaxed it for up to 12 steps, towards 0.12 eV/Å. Atoms tagged 0 stayed where the potentials put them, and those tagged 2 moved as one body. The undoped stacks' and crystalline oxides' values were calculated beforehand in the DFT code, with the same PAW files. A threshold shift is the vacuum step of a blank, which is the same stack with a layer of HfO₂, less this stack's. The blank's layer has as many cations as this one. What HSE06 adds to the blank is taken from a blank with eight. No cell was tested for whether bonds still join the silica to the hafnia.", "check_against_measurements": "At this dose the method failed its check. With La, Al and Y, mean shifts from the blank were 0.37 V off, where predicting no shift gives 0.29, though the three came out in the measured order. From the stack with no layer, which wasn't the check's zero, they were 0.20 V off. The measured values were interpolated or scaled from other doses, and the other elements and quantities are unchecked at this one. Measured with Al alone, in other stacks: +40 mV for each 10¹⁴/cm² (Suarez-Segovia et al., IEEE Electron Device Letters), and +0.12 V for 0.56 nm of its oxide (Zheng et al., IEEE Transactions on Electron Devices, 2022).", "limits": "There is no silicon channel, gate metal or fixed charge, and the layer was put at the interface by hand. The potentials have no explicit long-range electrostatics. PET-MAD's energies favour large dipoles more than r²SCAN's do, so it probably exaggerates differences between layers. The slab's free faces can set its gap. The melt's height is fixed by an assumed volume for each oxide, which the added thickness mostly repeats.", "note": "This is one small glass. Its step scatters from glass to glass by 0.6 to 1.2 V, depending on the layer, so only the mean of many is a prediction. A state's shares are as the DFT code divides it among the atoms, and another division would give other shares.", "zero_of_the_shifts": "The blank only adds HfO₂ to HfO₂, which should shift nothing, yet its vacuum step lies 0.41 ± 0.05 V from that of the stack with no layer, for an unknown cause. So the zero of these shifts is unsure by about that much, and those from the blank were mostly more negative than the measured ones.", "threshold_shift_of_all_cells_V": {"mean": 0.295, "standard_error": 0.088, "cells": 125, "mean_from_the_stack_with_no_layer": 0.718}, "r2SCAN": {"vacuum_step_hafnia_less_silica_eV": -2.079, "slab_gap_eV": 4.235, "highest_filled_state_shares": {"O": 0.94, "Si": 0.01, "Hf": 0.03, "Al": 0.01}, "lowest_empty_state_shares": {"O": 0.39, "Si": 0.0, "Hf": 0.6, "Al": 0.0}, "threshold_shift_V": 0.323, "largest_force_left_eV_per_angstrom": 0.052, "dopants": {"Al": {"effective_coordination_number": 4.22, "oxygen_bond_angstrom": 1.81, "share_of_its_oxygens_on_Si": 0.37, "share_of_its_oxygens_on_Hf": 0.63}}, "Si_O_Si_bridges": 40, "oxygens_on_one_Si": 16, "O_O_bonds": 0}, "structure_from_the_learned_potentials": {"cell_angstrom": [10.5, 10.5, 29.0], "elements": "O O O O O O O O O Si O O Si Si O Si Si Si O O O O O O O Si O O O O O Si O O O O O O O O O O Si Si Si O Si O O O Si O O O Si Si O O Si Si Si O Si O Si Si O O Si O Si Si O Hf O O Hf Hf Hf O O Hf Hf O O O O Hf O O O O Hf Hf Hf Hf Hf O O O O Hf Hf O O O Hf O Hf O O O Hf Hf O O Hf O O Hf O Hf O O O Hf Hf O O O O O O Hf O O O O O O O O O O Al O O Al Al Al O O O O O O Al O Al O Al Al O O Al O Al O O O Al O O Al", "tags": "011011101101010001010010001001110010000111001101111111010001000001001111211122121221111211221111112221122222122211212222221212211111221222121111111111111111111111111111111111", "positions_angstrom": [[2.528, 2.356, 7.57], [4.962, 8.946, 12.457], [9.887, 7.903, 9.968], [9.384, 2.866, 5.297], [4.056, 2.037, 9.81], [3.147, 4.381, 10.64], [0.346, 8.572, 15.379], [5.701, 1.542, 7.955], [1.471, 2.354, 9.92], [2.46, 8.604, 9.297], [9.777, 0.232, 5.567], [2.723, 7.846, 10.745], [1.121, 2.605, 8.344], [10.365, 10.226, 14.81], [4.651, 5.591, 5.027], [5.046, 5.304, 8.181], [5.757, 1.38, 6.342], [10.105, 9.445, 9.516], [10.267, 6.33, 7.382], [9.978, 10.103, 13.245], [6.161, 8.542, 7.685], [0.676, 4.146, 8.187], [2.904, 8.786, 16.288], [8.3, 8.687, 6.015], [2.06, 7.514, 8.168], [2.782, 2.344, 5.951], [3.875, 1.661, 14.64], [6.246, 7.569, 5.242], [6.214, 5.723, 7.15], [9.2, 6.4, 12.041], [1.251, 9.672, 9.424], [9.965, 6.423, 10.63], [2.756, 3.814, 5.263], [6.211, 10.37, 5.868], [8.237, 1.487, 12.468], [10.495, 1.789, 7.502], [9.468, 9.701, 8.021], [2.093, 6.323, 5.858], [4.251, 1.66, 5.729], [3.945, 9.148, 8.941], [9.47, 10.401, 10.653], [6.25, 8.528, 10.243], [6.706, 8.83, 6.188], [8.045, 3.649, 5.883], [2.002, 8.154, 15.128], [6.604, 2.217, 10.425], [3.29, 5.213, 5.846], [8.052, 5.802, 14.386], [3.106, 2.195, 12.148], [4.805, 6.646, 9.091], [4.012, 2.726, 13.38], [5.574, 4.043, 8.987], [7.616, 9.42, 12.296], [6.685, 6.939, 12.319], [1.117, 7.121, 6.897], [8.806, 0.022, 12.16], [1.428, 1.684, 5.302], [7.371, 4.934, 5.055], [9.78, 4.975, 8.149], [2.901, 2.788, 10.626], [6.162, 5.963, 5.544], [6.855, 2.518, 5.907], [9.676, 9.382, 6.45], [8.59, 4.231, 7.323], [10.389, 1.69, 5.871], [5.303, 8.221, 8.991], [3.717, 4.89, 7.376], [0.492, 8.458, 6.205], [6.383, 8.481, 11.868], [9.225, 5.381, 9.605], [5.519, 2.446, 9.287], [7.866, 5.927, 12.782], [3.494, 9.092, 23.973], [3.731, 4.174, 18.79], [9.2, 8.674, 18.37], [3.599, 1.037, 16.949], [1.745, 2.691, 23.543], [1.745, 7.94, 23.54], [10.328, 3.978, 18.832], [6.997, 6.651, 23.909], [6.535, 2.277, 15.919], [3.494, 5.276, 22.442], [5.245, 7.939, 23.541], [3.167, 2.43, 19.512], [5.61, 3.049, 18.945], [3.422, 0.184, 20.372], [8.88, 5.877, 18.316], [10.498, 0.026, 22.442], [1.633, 10.321, 18.639], [9.492, 2.939, 17.237], [10.493, 3.842, 23.966], [5.244, 9.406, 22.153], [8.754, 1.282, 19.736], [5.099, 1.251, 19.834], [5.284, 7.183, 19.742], [9.678, 7.244, 16.81], [7.1, 4.468, 18.654], [7.1, 5.686, 20.296], [10.496, 6.652, 23.909], [3.496, 1.402, 23.915], [1.746, 4.155, 22.151], [6.937, 4.153, 14.768], [3.414, 9.549, 18.012], [8.747, 9.41, 22.149], [1.747, 1.429, 21.961], [8.748, 6.681, 21.955], [8.745, 2.689, 23.536], [10.496, 9.093, 23.967], [6.966, 9.252, 17.455], [6.992, 3.84, 23.962], [5.242, 1.427, 21.955], [6.996, 1.4, 23.906], [8.729, 7.172, 19.931], [1.66, 6.669, 19.761], [5.245, 6.678, 21.957], [6.984, 0.58, 20.381], [5.243, 2.69, 23.536], [8.744, 4.158, 22.148], [8.75, 1.43, 21.953], [10.494, 5.275, 22.441], [1.748, 6.677, 21.957], [6.995, 0.024, 22.44], [10.269, 0.029, 20.27], [3.495, 3.843, 23.968], [3.39, 7.954, 19.438], [6.994, 5.275, 22.44], [3.495, 0.025, 22.446], [0.025, 5.385, 20.315], [5.262, 5.812, 14.917], [1.687, 4.885, 18.324], [3.399, 5.455, 20.294], [5.392, 7.708, 17.536], [1.748, 9.404, 22.149], [8.746, 7.942, 23.537], [7.986, 0.754, 17.929], [3.495, 6.65, 23.912], [10.495, 1.401, 23.912], [5.242, 4.156, 22.146], [5.308, 5.546, 18.596], [6.996, 9.091, 23.966], [0.458, 2.338, 19.599], [8.727, 3.144, 14.948], [0.14, 7.946, 20.364], [6.992, 8.211, 19.639], [3.416, 8.23, 12.396], [0.933, 5.917, 10.907], [2.329, 6.473, 15.189], [0.276, 9.206, 19.088], [2.616, 5.955, 11.089], [5.147, 1.124, 15.896], [6.014, 10.139, 16.018], [5.259, 10.199, 18.576], [6.784, 4.907, 16.708], [1.196, 0.573, 15.116], [3.334, 4.07, 13.917], [2.344, 8.673, 13.667], [7.051, 2.668, 12.008], [7.444, 4.35, 12.52], [2.387, 1.646, 15.726], [3.475, 6.449, 12.577], [1.93, 5.062, 16.431], [5.294, 6.037, 16.704], [0.958, 7.585, 18.036], [0.092, 5.371, 16.197], [1.863, 1.233, 19.983], [8.459, 3.288, 19.566], [10.181, 3.676, 15.773], [1.489, 3.264, 15.918], [7.961, 7.93, 16.319], [9.139, 0.314, 15.644], [8.274, 1.701, 16.334], [5.644, 2.855, 13.218], [3.696, 4.923, 16.856], [3.71, 5.722, 14.139]]}, "structure_after_r2SCAN": {"cell_angstrom": [10.5, 10.5, 29.0], "elements": "O O O O O O O O O Si O O Si Si O Si Si Si O O O O O O O Si O O O O O Si O O O O O O O O O O Si Si Si O Si O O O Si O O O Si Si O O Si Si Si O Si O Si Si O O Si O Si Si O Hf O O Hf Hf Hf O O Hf Hf O O O O Hf O O O O Hf Hf Hf Hf Hf O O O O Hf Hf O O O Hf O Hf O O O Hf Hf O O Hf O O Hf O Hf O O O Hf Hf O O O O O O Hf O O O O O O O O O O Al O O Al Al Al O O O O O O Al O Al O Al Al O O Al O Al O O O Al O O Al", "tags": "011011101101010001010010001001110010000111001101111111010001000001001111211122121221111211221111112221122222122211212222221212211111221222121111111111111111111111111111111111", "positions_angstrom": [[2.528, 2.356, 7.57], [4.789, 8.901, 12.435], [9.807, 7.873, 10.017], [9.384, 2.866, 5.297], [3.991, 2.035, 9.773], [3.025, 4.329, 10.64], [0.01, 8.382, 15.275], [5.701, 1.542, 7.955], [1.396, 2.296, 9.911], [2.423, 8.58, 9.321], [9.777, 0.232, 5.567], [2.645, 7.756, 10.735], [1.121, 2.605, 8.344], [10.087, 10.052, 14.773], [4.651, 5.591, 5.027], [5.046, 5.304, 8.181], [5.757, 1.38, 6.342], [10.044, 9.407, 9.532], [10.267, 6.33, 7.382], [9.815, 10.004, 13.186], [6.161, 8.542, 7.685], [0.676, 4.146, 8.187], [2.515, 8.553, 16.283], [8.3, 8.687, 6.015], [2.06, 7.514, 8.168], [2.782, 2.344, 5.951], [3.593, 1.529, 14.616], [6.246, 7.569, 5.242], [6.214, 5.723, 7.15], [8.984, 6.315, 12.046], [1.194, 9.625, 9.485], [9.838, 6.389, 10.679], [2.756, 3.814, 5.263], [6.211, 10.37, 5.868], [8.118, 1.445, 12.456], [10.495, 1.789, 7.502], [9.468, 9.701, 8.021], [2.093, 6.323, 5.858], [4.251, 1.66, 5.729], [3.909, 9.142, 8.98], [9.334, 10.363, 10.627], [6.195, 8.486, 10.26], [6.706, 8.83, 6.188], [8.045, 3.649, 5.883], [1.664, 7.966, 15.06], [6.505, 2.156, 10.438], [3.29, 5.213, 5.846], [7.839, 5.653, 14.418], [2.978, 2.057, 12.088], [4.783, 6.647, 9.07], [3.801, 2.587, 13.362], [5.545, 4.041, 9.008], [7.446, 9.403, 12.312], [6.506, 6.917, 12.395], [1.117, 7.121, 6.897], [8.653, -0.026, 12.12], [1.428, 1.684, 5.302], [7.371, 4.934, 5.055], [9.78, 4.975, 8.149], [2.82, 2.734, 10.602], [6.162, 5.963, 5.544], [6.855, 2.518, 5.907], [9.676, 9.382, 6.45], [8.59, 4.231, 7.323], [10.389, 1.69, 5.871], [5.274, 8.219, 8.98], [3.717, 4.89, 7.376], [0.492, 8.458, 6.205], [6.231, 8.444, 11.884], [9.186, 5.358, 9.595], [5.463, 2.437, 9.276], [7.655, 5.856, 12.811], [2.994, 8.881, 23.871], [3.258, 3.964, 18.708], [8.72, 8.436, 18.255], [3.245, 0.89, 16.924], [1.245, 2.48, 23.44], [1.245, 7.729, 23.438], [9.887, 3.777, 18.727], [6.497, 6.44, 23.807], [6.201, 2.11, 15.914], [2.994, 5.065, 22.34], [4.745, 7.728, 23.439], [2.683, 2.237, 19.462], [5.134, 2.829, 18.869], [2.924, -0.036, 20.248], [8.437, 5.65, 18.196], [9.998, -0.184, 22.34], [1.121, 10.145, 18.539], [9.169, 2.689, 17.132], [9.993, 3.631, 23.864], [4.744, 9.196, 22.051], [8.292, 1.086, 19.65], [4.623, 1.036, 19.732], [4.846, 6.992, 19.639], [9.22, 7.002, 16.669], [6.621, 4.237, 18.598], [6.63, 5.471, 20.209], [9.996, 6.442, 23.807], [2.996, 1.191, 23.813], [1.246, 3.945, 22.049], [6.626, 4.017, 14.737], [2.93, 9.388, 17.99], [8.247, 9.2, 22.047], [1.247, 1.218, 21.859], [8.248, 6.47, 21.853], [8.245, 2.478, 23.433], [9.996, 8.883, 23.865], [6.561, 9.023, 17.386], [6.492, 3.629, 23.86], [4.742, 1.217, 21.853], [6.496, 1.19, 23.804], [8.295, 6.935, 19.821], [1.194, 6.48, 19.652], [4.745, 6.468, 21.855], [6.504, 0.4, 20.285], [4.743, 2.479, 23.434], [8.244, 3.948, 22.046], [8.25, 1.22, 21.851], [9.994, 5.064, 22.338], [1.248, 6.467, 21.855], [6.495, -0.187, 22.338], [9.772, -0.195, 20.176], [2.995, 3.632, 23.866], [2.929, 7.74, 19.339], [6.494, 5.065, 22.338], [2.995, -0.186, 22.344], [-0.468, 5.198, 20.21], [4.947, 5.649, 14.891], [1.245, 4.679, 18.221], [2.896, 5.233, 20.21], [5.038, 7.46, 17.491], [1.248, 9.193, 22.047], [8.246, 7.732, 23.435], [7.596, 0.529, 17.841], [2.995, 6.44, 23.81], [9.995, 1.19, 23.81], [4.742, 3.946, 22.044], [4.83, 5.319, 18.544], [6.496, 8.881, 23.864], [-0.034, 2.141, 19.551], [8.366, 2.953, 14.872], [-0.326, 7.753, 20.261], [6.562, 7.998, 19.6], [3.27, 8.13, 12.411], [0.788, 5.884, 11.053], [1.966, 6.285, 15.103], [-0.219, 9.001, 18.968], [2.474, 5.892, 11.089], [4.814, 0.965, 15.891], [5.636, 9.964, 15.977], [4.806, 9.938, 18.533], [6.383, 4.713, 16.676], [0.914, 0.371, 15.146], [3.074, 3.917, 13.857], [2.129, 8.524, 13.647], [6.898, 2.596, 12.025], [7.173, 4.303, 12.51], [2.076, 1.503, 15.668], [3.325, 6.355, 12.581], [1.533, 4.874, 16.325], [4.893, 5.82, 16.667], [0.476, 7.374, 17.937], [-0.29, 5.148, 16.101], [1.374, 1.042, 19.892], [8.014, 3.084, 19.438], [9.839, 3.45, 15.668], [1.146, 3.085, 15.797], [7.528, 7.747, 16.191], [8.826, 0.124, 15.566], [7.927, 1.488, 16.259], [5.44, 2.734, 13.236], [3.286, 4.724, 16.766], [3.406, 5.567, 14.111]]}, "run_times": ["melt and quench of 2 cells with the learned potential PET-MAD, 64 runs (174 atoms): 3,056 to 6,190 s each on 4 vCPUs (AMD EPYC).", "r²SCAN relaxation, 128 runs (174 atoms): 103 to 1,002 s each on 16 vCPUs (AMD EPYC, Intel Xeon).", "HSE06 single point, 4 runs (174 atoms): 357 to 930 s each on 16 vCPUs (AMD EPYC, Intel Xeon)."]}